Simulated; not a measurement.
{"formula": "Gd3Bi2O8", "space_group": "Cm", "property": "Bader charges", "method": {"name": "r²SCAN, with Bader's analysis of the density", "program": "our DFT code", "known_error": "In our tests on over 100 crystals, our DFT code's and VASP's mean charges of an element differed by 0.01 e in the median, and by about 0.3 e at most, in perchlorates, where our DFT code's match a calculation with all the electrons."}, "notes": ["Sites are numbered by element in the order of the structure's list, and are given only where an element's atoms differ by 0.05 e or more.", "A Bader charge is not an oxidation state: in a salt it's usually smaller, and in an alloy it also counts how the atoms share the space.", "Our own script averages the atoms' charges, and gives any maximum of the density on a bond between two like atoms of a non-metal or metalloid to those atoms.", "The values leave out spin–orbit coupling.", "The remaining notes are on the crystal's structure and ground state.", "The ground state's band edges weren't searched for again with spin–orbit coupling, so its gap with that may be too wide. The ground state's two gaps alone don't show whether spin–orbit coupling has inverted the bands.", "r²SCAN can choose the wrong magnetic order, or give one to a crystal that really has none."], "caution": "The crystal's structure or ground state is in some doubt; see the notes after the results.", "structure": {"cell": {"a": 13.106, "b": 3.735, "c": 9.614, "beta": 120.55}, "sites": [["Gd", "2a", 0, 0, 0], ["Gd", "2a", 0.1675, 0, 0.7516], ["Gd", "2a", 0.5544, 0, 0.374], ["Bi", "2a", 0.3813, 0, 0.6203], ["Bi", "2a", 0.7773, 0, 0.1812], ["O", "2a", 0.1714, 0, 0.5049], ["O", "2a", 0.1973, 0, 0.0166], ["O", "2a", 0.3558, 0, 0.3378], ["O", "2a", 0.3719, 0, 0.8584], ["O", "2a", 0.5814, 0, 0.6367], ["O", "2a", 0.6045, 0, 0.1678], ["O", "2a", 0.9485, 0, 0.1954], ["O", "2a", 0.9749, 0, 0.7411]], "relaxed_in": "r²SCAN", "starting_structure": "a calculated one from the Materials Project"}, "values": {"mean_charges_e": {"Gd": 2.15, "Bi": 2.02, "O": -1.31}, "charges_of_unlike_sites_e": {"Gd1": 2.18, "Gd2": 2.1, "Gd3": 2.17, "Bi1": 1.91, "Bi2": 2.14, "O1": -1.37, "O2": -1.26, "O3": -1.22, "O4": -1.39, "O5": -1.35, "O6": -1.3, "O7": -1.3, "O8": -1.3}, "mean_basin_volumes_Å3": {"Gd": 15.2, "Bi": 18.4, "O": 15.0}}, "ground_state": {"method": "r²SCAN", "program": "our DFT code", "energy_above_hull_meV_per_atom": 98, "magnetic_order": "antiferromagnetic"}, "notes_on_the_results": {"notes": ["The remaining notes are on the crystal's structure and ground state.", "In r²SCAN, a gap as narrow as this crystal's is often half the real one, or less."]}, "run_times": {"this_property": ["Our DFT code, r²SCAN single point with Bader charges (26 atoms, 270 k-points, spin-polarised): 4.1 min on 16 vCPUs (AMD EPYC)."]}}